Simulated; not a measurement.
{"property": "core-level binding energies and their shifts (XPS)", "surface": "hydroxylated α-Al₂O₃(0001), with 15.3 bridging OH per nm²", "species": "GaCl (gallium monochloride), adsorbed whole. Its Ga is bonded to 1 O of the surface. It accepts 2 hydrogen bonds.", "structure_from": "r²SCAN+rVV10 in our DFT code relaxed it, after a search with a learned potential. It's the lowest structure found in which the adsorbate stays whole, and its reactions, which may lead lower, weren't searched for. In that functional it lies at -1.16 eV from the clean slab and the free adsorbate.", "series": ["Core levels after adsorption of GaCl on the metals, nitrides and oxides that meet in selective deposition, changing the surface"], "slab": "The slab was cut from the bulk crystal, with 4 Al–O₃–Al layers, of which the lowest is held. Each outer Al was replaced by three H. Its back is bare and relaxed. Here its cell has 49 Al, 84 O, 21 H, Ga and Cl in all, on 1.37 nm², which makes 0.73 of the added species per nm².", "definition": "A binding energy is the energy that takes one electron out of that atom's core shell, with the other electrons relaxed and the nuclei held, as in the main line of an X-ray photoelectron spectrum (XPS). It counts from the clean face's vacuum level, with the substrate's own lines held where they are on the clean face, as spectra are aligned in practice. A measured spectrum counts from the sample's Fermi level, and so lies several eV lower, so it's the distances between the lines here, the substrate's included, that compare with one. A shift is this line less the other, so that a positive one is a higher binding energy. Its initial-state part is the change in the depth of the shell's Kohn–Sham level without a hole, and its final-state part is the rest, which is negative where the hole is better screened. Satellites, multiplets and vibrations are left out.", "method": "Plane-wave PAW DFT in VASP 6.6.1, in r²SCAN, HSE06 and PBEsol, all on that one structure, with a cutoff of 450 eV, real-space projectors, Gaussian smearing of 0.05 eV, the Γ point, and the Coulomb kernel cut off across the vacuum. The PAW files are Al_GW, O, H, Ga_d and Cl_GW. Each energy is the difference of two self-consistent total energies, with and without the hole (ΔSCF). The hole is spherical and has no spin, and the rest of the core is frozen. The runs have no spin. The electron leaves the slab. Our own classical correction turns the thin slab, with a hole in every cell, into a thick solid with one hole. It treats the hole as a charge in a layered dielectric (after Komsa and Pasquarello, Phys. Rev. Lett. 110, 095505, 2013), whose permittivity is the slab's own answer to a field in r²SCAN. With a hole the bands' fillings are held, with few or no empty bands, so VASP's warnings of too few bands and of their order are expected. The energy is minimised until a step gains under 3 meV, or for at most 16 steps (twice, if those still gain over 30), in PBEsol from the ground state's orbitals, and then in each other functional from the last one's. That aims at the state which grows out of the ground state, though where the hole pulls an empty level down, electrons can drift into it. Charges are Bader's, from critic2, and count the hole's own. They're only a rough guide to a shift, since a hole makes its atom's basin swell, and the border between two atoms of one element moves easily. So a species' gain of Bader electrons overstates what the hole draws from the slab, most of all where its atom is bonded to the surface. A bond here is a distance within about 0.4 Å of the sum of two covalent radii.", "scale": "The calculation gives only differences, so each functional is made to match one measured line of each element, which no shift depends on: Ga 2p3/2 at 1116.4 eV from the Fermi level in gallium (as given by the X-Ray Data Booklet), with HSE06 made to match r²SCAN on GaMe3 gas instead; Cl 2p3/2 at 207.39 eV in HCl gas (as given by Beach, 1985); O 1s at 539.9 eV in H2O gas (as given by Ozaki et al., 2016); Al 2p3/2 at 72.7 eV from the Fermi level in aluminium (as given by Preobrajenski et al., 2021), with HSE06 made to match r²SCAN on AlCl3 gas instead. ", "known_errors": "Our lab check was on OH, water and small molecules on oxides, half of them on TiO₂. r²SCAN missed 14 measured shifts between two lines of one element in one sample by 0.30 eV on average, or 11% of their mean size (HSE06 by 0.31 eV and PBEsol by 0.29 eV), and by 1.1 at most, and had the right sign in 14 of the 14 of 0.2 eV or more. It missed 4 distances between lines of unlike elements by 0.34 eV on average, or 0.16% (HSE06 by 0.26 eV and PBEsol by 0.53 eV), and by 0.5 at most. That met our own marks. It had no case like this one, with such a species on this sort of substrate, so these values' errors may be larger. The scale of Ga and Al is set in a metallic crystal, and carries over to other materials less well. On such scales r²SCAN's binding energies of gases were off from measurements by -0.1 to +0.1 eV for Sn, -1.2 to -0.3 eV for Ti, -1.1 to -0.3 eV for Cr, +0.3 to +0.4 eV for Fe and +0.2 to +0.9 eV for Co (at most 0.3%), and no other element was tested. A distance between such a line and another element's has that error too, and shifts between like compounds should be surer. On the molecules by which we chose the PAW files, r²SCAN's shifts differed on average from those of all-electron PySCF, whose whole core relaxes, by 0.04 eV for Ga (2%; 4 molecules; 0.29 eV in the final-state part alone), 0.09 eV for Cl (3%; 7 molecules; 0.03 eV in the final-state part alone), 0.03 eV for O (2%; 8 molecules; 0.05 eV in the final-state part alone) and 0.15 eV for Al (6%; 6 molecules; 0.09 eV in the final-state part alone). In tests on a few insulators and semiconductors, a line moved by 0.03 eV on average and 0.16 at most with the holes twice as far apart, at the same coverage (21 holes, in PBEsol); by 0.03 eV on average and 0.10 at most with a thicker slab (9 holes, in PBEsol); by 0.01 eV on average and 0.08 at most with a finer k-mesh (15 holes, in PBEsol); by 0.03 eV on average and 0.13 at most with a cutoff of 600 eV and exact projectors (9 holes, in r²SCAN). Between our thin slabs of one compound, the distance of the substrate's own lines from each other varies by up to about 0.4 eV (0.7 in SrTiO₃). No shift of a surface species from a free molecule was checked against measurements, and such a one also has the error of the face's vacuum level. The lines are for this coverage, and include the field of the species in the other cells. In three PBEsol tests outside metals, a quarter of the coverage moved a line by 0.14 to 0.37 eV, or 14 to 27% of the species' change to the vacuum level. A line also depends on its structure: bonds 0.02 Å shorter moved one molecule's Hf 4f by 0.22 eV.", "doubts_on_the_structure": ["It counts as whole, but has 1 Ga–Cl bond stretched by over 18%, and so has gone part of the way to a reaction."], "substrate": {"about": "Its own lines are of a hole on one atom near the clean slab's middle, which is only 4 Å under its outermost atoms, moved by their initial-state shifts to the mean of that element's atoms there.", "binding_energy_eV": {"Al 2p3/2": {"r²SCAN": 77.52, "HSE06": 77.42, "PBEsol": 77.28}, "O 1s": {"r²SCAN": 534.24, "HSE06": 534.16, "PBEsol": 534.34}}, "standard_deviation_of_those_atoms'_levels_in_r²SCAN_eV": {"Al": 0.13, "O": 0.04}, "electronic_permittivity_in_the_slab's_middle_in_r²SCAN": 3.1, "change_of_the_vacuum_level_from_the_clean_face's_in_r²SCAN_eV": 1.15}, "lines": [{"line": "Ga 2p3/2", "atom": "Ga1", "which_is": "Ga in GaCl, bonded to Cl, and to O of the surface", "atoms_like_it_with_itself": 1, "bond_lengths_ang": {"Cl": [2.63], "surface O": [2.17]}, "height_over_the_clean_face's_outermost_heavy_atom_ang": 1.9, "binding_energy_eV": {"r²SCAN": 1121.66, "HSE06": 1121.73, "PBEsol": 1121.52}, "shifts": [{"from": "free GaCl's Ga bonded to Cl", "eV": {"r²SCAN": -3.74, "HSE06": -3.72, "PBEsol": -3.78}, "initial-state_part_in_r²SCAN_eV": -2.37, "final-state_part_in_r²SCAN_eV": -1.37}], "in_r²SCAN": {"bader_charge_without_and_with_the_hole_e": [0.72, 1.3], "species'_gain_of_bader_electrons_with_the_hole": 0.27, "correction_for_the_hole's_images_already_included_eV": 2.42}}, {"line": "Cl 2p3/2", "atom": "Cl2", "which_is": "Cl in GaCl, bonded to Ga", "atoms_like_it_with_itself": 1, "bond_lengths_ang": {"Ga": [2.63]}, "hydrogen_bonds": ["accepted from O, 2.41 Å from the H", "accepted from O, 2.01 Å from the H"], "height_over_the_clean_face's_outermost_heavy_atom_ang": 2.6, "binding_energy_eV": {"r²SCAN": 201.66, "HSE06": 201.59, "PBEsol": 201.78}, "shifts": [{"from": "free GaCl's Cl bonded to Ga", "eV": {"r²SCAN": -3.31, "HSE06": -3.3, "PBEsol": -3.25}, "initial-state_part_in_r²SCAN_eV": -2.17, "final-state_part_in_r²SCAN_eV": -1.14}], "in_r²SCAN": {"bader_charge_without_and_with_the_hole_e": [-0.75, 0.01], "species'_gain_of_bader_electrons_with_the_hole": 0.17, "correction_for_the_hole's_images_already_included_eV": 2.49}}, {"line": "O 1s", "atom": "O3", "which_is": "surface O bonded to H and 2 Al, and to Ga of the species", "atoms_like_it_with_itself": 1, "bond_lengths_ang": {"H": [0.98], "Al": [1.85, 1.98], "species Ga": [2.17]}, "hydrogen_bonds": ["donated to O, 1.99 Å from the H", "donated to O, 2.12 Å from the H"], "height_over_the_clean_face's_outermost_heavy_atom_ang": 0.0, "binding_energy_eV": {"r²SCAN": 535.72, "HSE06": 535.63, "PBEsol": 535.69}, "shifts": [{"from": "the substrate's own line", "eV": {"r²SCAN": 1.48, "HSE06": 1.47, "PBEsol": 1.34}, "initial-state_part_in_r²SCAN_eV": 1.11, "final-state_part_in_r²SCAN_eV": 0.37}], "in_r²SCAN": {"bader_charge_without_and_with_the_hole_e": [-1.48, -0.93], "correction_for_the_hole's_images_already_included_eV": 2.23}}], "agreement_of_the_functionals": {"shifts_whose_sign_they_agree_on": 3, "shifts_whose_sign_they_disagree_on": 0, "their_mean_span": "0.08 eV, or 3% of the shifts' mean size"}, "clean_face's_top_atoms'_binding_energies_in_r²SCAN_eV": ["O bonded to H and 2 Al, 0.0 Å deep: 535.89", "O bonded to 4 Al, 2.2 Å deep: 534.48"], "structure": {"about": "In Å, with z along the outward normal. The atoms with lines are numbered, and the rest of the species and the slab's nearest atoms follow.", "cell_ang": [[12.576, 0.0, 0.0], [-6.288, 10.891, 0.0], [0.0, 0.0, 20.0]], "atoms": ["Ga1 0.00 0.00 0.00", "Cl2 -2.11 1.43 0.66", "O3 -0.04 0.97 -1.94", "H -0.93 1.36 -2.01", "Al 1.14 2.08 -2.83", "Al 0.25 -0.53 -3.20", "H -2.75 0.64 -1.08", "H -1.70 3.09 -1.05", "O -0.90 -1.40 -1.87", "O 1.61 -1.05 -1.97", "O 1.42 0.60 -4.09", "O -0.25 2.51 -4.09", "O 0.72 3.58 -1.93", "O -1.34 -0.13 -4.10", "O 2.65 1.55 -1.98", "H -4.12 2.28 -1.04", "H 2.36 -0.43 -1.92", "O -1.82 3.14 -2.00", "O -2.84 0.43 -2.03", "H -0.48 -2.25 -1.71", "H 2.79 1.77 -1.06", "Al -2.45 -1.11 -2.83", "Al -1.57 1.52 -4.93", "Al -0.66 4.12 -3.14", "H 1.46 4.21 -1.89"]}, "run_times": ["the ground state of a slab in VASP, in PBEsol and then r²SCAN and then HSE06, with its answer to a field (156 atoms): 1,364 s on 16 vCPUs (Intel Xeon).", "a core hole of a slab in VASP, in PBEsol and then r²SCAN and then HSE06, 3 runs (156 atoms): 739 to 980 s each on 16 vCPUs (AMD EPYC)."]}